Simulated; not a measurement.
{"formula": "ZrMnCoSi2", "space_group": "I-4m2", "property": "Bader charges", "method": {"name": "r²SCAN, with Bader's analysis of the density", "program": "our DFT code", "known_error": "In our tests on over 100 crystals, our DFT code's and VASP's mean charges of an element differed by 0.01 e in the median, and by about 0.3 e at most, in perchlorates, where our DFT code's match a calculation with all the electrons."}, "notes": ["A Bader charge is not an oxidation state: in a salt it's usually smaller, and in an alloy it also counts how the atoms share the space.", "Our own script averages the atoms' charges, and gives any maximum of the density on a bond between two like atoms of a non-metal or metalloid to those atoms.", "Electrons between the atoms, as in an electride, count as an atom's unless the density has a maximum there.", "The remaining notes are on the crystal's structure and ground state.", "r²SCAN puts the magnetic metals Cr, Fe and Co too low in energy beside many of their compounds, so one that has been made can seem unstable, most of all where that element is among its competing phases.", "r²SCAN can give a metal moments that are too large, or that the real one lacks, and can choose the wrong order."], "values": {"mean_charges_e": {"Zr": 1.62, "Mn": 0.35, "Co": -0.38, "Si": -0.79}, "mean_basin_volumes_Å3": {"Zr": 14.1, "Mn": 11.6, "Co": 13.2, "Si": 16.5}}, "structure": {"cell": {"a": 3.74, "c": 10.275}, "sites": [["Zr", "2a", 0, 0, 0], ["Mn", "2c", 0, 0.5, 0.25], ["Co", "2d", 0, 0.5, 0.75], ["Si", "4e", 0, 0, 0.3871]], "relaxed_in": "r²SCAN", "starting_structure": "a calculated one from the Open Quantum Materials Database"}, "ground_state": {"method": "r²SCAN", "program": "our DFT code", "energy_above_hull_meV_per_atom": 41, "magnetic_order": "ferromagnetic"}, "run_times": {"this_property": ["Our DFT code, r²SCAN single point with Bader charges (5 atoms, 1,200 k-points, spin-polarised): 61 s on 4 vCPUs (AMD EPYC)."]}}